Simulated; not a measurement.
{"formula": "Bi4GeTe7", "space_group": "P-3m1", "property": "an insulator's quasiparticle gap, as photoemission measures it", "method": {"name": "a repeat of G₀W₀, starting from the crystal as relaxed in r²SCAN+rVV10", "program": "VASP 6.6.1", "settings": {"start": "r²SCAN"}, "as_run": ["G₀W₀ was repeated only on a coarser k-mesh and with the smaller bases, with no estimate of the repeat's own error. The corrections for finer meshes and for the largest basis are our DFT code's in both results, and are unchecked."], "by_quantity": ["band gap, least direct gap: G₀W₀ from r²SCAN"], "the_first_calculation_in_general": "One step of many-body perturbation theory corrects a starting functional's band edges for screened exchange and correlation. Excitons, phonons and spin–orbit coupling, which usually lower absorption edges, are left out. Started from r²SCAN it averaged 0.1 eV above 24 simple solids' measured gaps, and started from HSE06 0.3, scattering by 0.2. From r²SCAN, shallow filled d levels left gaps too narrow, by 1.4 eV in CuCl and 0.5 in ZnO, probably partly because our basis is incomplete. Our DFT code calculates the quasiparticle levels. Our own scripts extrapolate them in plane waves and k-points, interpolate the corrections onto the crystal's denser bands, and for heavy atoms may estimate spin–orbit coupling from its effect in r²SCAN.", "caveats": ["The real crystal has Ge and Bi partly mixed. This is an ordered model of it."]}, "caution": "Some of these results are doubtful; see the notes after them.", "values": {"band_gap_by_G₀W₀_from_r²SCAN_in_eV": 1.01, "least_direct_gap_by_G₀W₀_from_r²SCAN_in_eV": 1.01, "excess_of_the_least_direct_gap_over_the_band_gap_by_G₀W₀_from_r²SCAN_in_eV": 0}, "structure": {"cell": {"a": 4.359, "c": 24.436}, "sites": [["Bi", "2d", "1/3", "2/3", 0.1523], ["Bi", "2d", "1/3", "2/3", 0.4159], ["Ge", "1a", 0, 0, 0], ["Te", "1b", 0, 0, 0.5], ["Te", "2c", 0, 0, 0.2231], ["Te", "2d", "1/3", "2/3", 0.6549], ["Te", "2d", "1/3", "2/3", 0.9329]], "relaxed_in": "r²SCAN+rVV10", "starting_structure": "a calculated one from the Materials Project"}, "notes_on_the_results": {"notes": ["VASP repeated G₀W₀ from r²SCAN on the ground state's structure, with its own PAW files, on 4 k-points. A band edge lies off that mesh, so the two codes are taken to differ there as they do on it. VASP also repeated the runs that extrapolate the basis, up to a cutoff of 165 eV in the screening, on a coarse mesh. The corrections for finer meshes and higher cutoffs are our DFT code's.", "Band gap by G₀W₀: 1.01 eV with VASP's runs in place of those of our DFT code, against 0.99 from our DFT code alone.", "G₀W₀ was repeated only on a coarser k-mesh and with the smaller bases, with no estimate of the repeat's own error. The corrections for finer meshes and for the largest basis are our DFT code's in both results, and are unchecked."]}, "run_times": {"this_calculation": ["VASP, G₀W₀@r²SCAN quasiparticle energies with their ground state, 2 runs (12 atoms, 4 k-points): 28 min (1,120 bands, 105 eV screening cutoff) and 39 min (1,056 bands, 100 eV screening cutoff) on 16 vCPUs (Intel Xeon).", "VASP, G₀W₀@r²SCAN quasiparticle energies with their ground state (12 atoms, 4 k-points, 2,100 bands, 165 eV screening cutoff): 41 min on 60 vCPUs (AMD EPYC).", "Together these used 59 vCPU-hours."]}}